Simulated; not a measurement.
{"formula": "CuVCl4", "space_group": "P2/m", "property": "relaxed structure and formation energy", "method": {"name": "r²SCAN+U+rVV10 (U = 1 eV on V)", "program": "dft", "known_error": "On oxides and halides with a U in our tests, it missed measured formation enthalpies by 0.03 eV per atom and volumes by 2% on average. Its competing phases and elements may have used any of our builds. Put on one zero, their energies agreed within 0.13 meV per atom in nine of ten, but about one magnetic run in fifty ended in another state."}, "notes": ["A learned potential took the relaxation's first steps, and DFT finished it. No distortion of lower symmetry was looked for, except any that an order of spins or orbitals brings, so the crystal may be unstable against one.", "The hull is built from a list of measured and predicted phases of these elements, in the same method. Most of those were relaxed by a learned potential and then loosely by DFT, which in a few left the potential's cell as it was.", "The energies of the metals with a U, and of O₂, F₂ and Cl₂, each have a shift that is fitted to measured formation enthalpies.", "The states at the Fermi level are averaged over about 0.1 eV.", "A label such as Cl1 counts that element's sites, in the structure's order.", "The formation energy is relative to fcc Cu, V's fitted energy and Cl₂'s fitted energy.", "Our list of phases has no other structure of this formula, so none was compared.", "r²SCAN binds monovalent Cu in halides too weakly against divalent Cu and the metal, by 0.3 to 0.5 eV for each Cu atom in our tests against measurement. So it makes the real CuCl, CuBr and CuI unstable, and halides with less Cu too stable.", "r²SCAN+U+rVV10 can choose the wrong magnetic order, or give one to a crystal that really has none."], "caution": "Some of these results are doubtful; see the notes after them.", "values": {"formation_energy_eV_per_atom": -1.191, "energy_above_hull_meV_per_atom": 3, "band_gap_eV": 0.0, "states_at_fermi_level_per_eV_per_atom": 0.57, "unenhanced_sommerfeld_coefficient_mJ_per_K2_per_mol_of_atoms": 1.34, "density_g_per_cm3": 3.38, "volume_Å3_per_atom": 21.01, "magnetic_order": "ferrimagnetic", "kind_of_order_is_decided_in_this_method": false, "net_moment_μB_per_formula_unit": 2.0, "dimensions_of_bonding": 2, "is_polar": false, "nearest_neighbours_Å": {"Cu–Cl": 2.38, "V–Cl": 2.43}, "neighbours": {"Cu": "6 Cl (4 at 2.38 and 2 at 2.66 Å) [CuCl₆ octahedron, uneven bonds, angles 85 to 95°]", "V": "6 Cl (4 at 2.43 and 2 at 2.44 Å) [VCl₆ octahedron]", "Cl1": "2 V at 2.43 Å and 1 Cu at 2.66 Å", "Cl2": "2 Cu at 2.38 Å and 1 V at 2.44 Å"}, "shortest_distances_of_other_pairs_Å": {"Cu–Cu": 3.5, "V–V": 3.5, "Cu–V": 3.59}, "lowest_mixture_of_other_formulas": [{"formula": "VCl3", "space_group": "P-1", "share_of_atoms": 0.444, "formation_energy_eV_per_atom": -1.498, "structure_is_from": "the Materials Project"}, {"formula": "Cu3Cl4", "space_group": "I-42m", "share_of_atoms": 0.389, "formation_energy_eV_per_atom": -0.661, "structure_is_from": "OQMD"}, {"formula": "VCl2", "space_group": "P-3m1", "share_of_atoms": 0.167, "formation_energy_eV_per_atom": -1.623, "structure_is_from": "the Materials Project"}], "energy_above_that_mixture_meV_per_atom": 3}, "structure": {"cell": {"a": 5.752, "b": 3.495, "c": 6.281, "beta": 93.5}, "sites": [["Cu", "1a", 0, 0, 0], ["V", "1f", 0, 0.5, 0.5], ["Cl", "2m", 0.2502, 0, 0.6572], ["Cl", "2n", 0.2158, 0.5, 0.1779]], "relaxed_in": "r²SCAN+U+rVV10 (U = 1 eV on V)", "before_relaxation": {"source": "a calculated one from the Alexandria database", "space_group": "P2/m", "cell": {"a": 6.387, "b": 3.483, "c": 6.573, "beta": 99.94}, "sites": [["Cu", "1a", 0, 0, 0], ["V", "1f", 0, 0.5, 0.5], ["Cl", "2m", 0.2352, 0, 0.6634], ["Cl", "2n", 0.1827, 0.5, 0.209]]}}, "notes_on_the_results": {"notes": ["Through its 6 Cl, Cu shares edges with 2 Cu and 4 V. Through its 6 Cl, V shares edges with 4 Cu and 2 V.", "The strongest bonds, judged by their lengths, form layers, and the shortest contact between those is Cl–Cl at 3.58 Å.", "The magnetic order is undecided, since the lowest states are too close to rank with confidence.", "Occupations of the d shells' natural orbitals, out of 1 for each spin, with U = 1 eV on V: V, majority 0.99, 0.96, 0.67, 0.22, 0.21 and minority 0.17 × 2, 0.05 × 2, 0.04.", "The electrons with a U may settle in several states, and this is the lowest that a search found in this cell.", "The crystal comes out as a metal with its U, which suits insulators: a U favours moments, and an order of charges or orbitals that would open a gap can be missed."]}, "run_times": {"relaxation_and_ground_state": ["The learned potential PET-OMat, first guess at the structure, which DFT may not use (6 atoms): 10 s on 4 vCPUs (AMD EPYC).", "r²SCAN+U+rVV10 single point, 14 runs (6 atoms): from 10 s (48 k-points, spin-polarised, light settings) to 22 s (192 k-points, spin-polarised, light settings) on 4 vCPUs (Intel Xeon), summing to 3.9 min.", "r²SCAN+U+rVV10 single point, 11 runs (spin-polarised, light settings): from 7 s (12 atoms, 72 k-points) to 21 s (24 atoms, 48 k-points) on 16 vCPUs, summing to 2.1 min.", "r²SCAN+U+rVV10 search for the lowest filling of the orbitals, 2 runs (6 atoms, 30 k-points, spin-polarised, light settings): 16 to 26 s each on 4 vCPUs (Intel Xeon).", "r²SCAN+U+rVV10 relaxation, 7 runs (spin-polarised): from 21 s (6 atoms, 320 k-points, 2 steps) to 80 s (24 atoms, 80 k-points, 8 steps) on 16 vCPUs (Intel Xeon), summing to 4.6 min.", "r²SCAN+U+rVV10 single point, 2 runs (12 atoms, 72 k-points, spin-polarised, light settings): 18 s to 1.7 min each on 16 vCPUs (Intel Xeon).", "r²SCAN+U+rVV10 single point, 4 runs (6 atoms, spin-polarised, light settings): from 2.1 min to 2.9 min (both of those: 144 k-points) on 4 vCPUs (Intel Xeon), summing to 10 min.", "r²SCAN+U+rVV10 single point with band energies, 2 runs (6 atoms, 720 k-points, spin-polarised): 11 s (bands at 486 k-points) and 26 s (bands at 35 k-points) on 16 vCPUs.", "Together these used 3.5 vCPU-hours."]}}